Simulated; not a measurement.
{"material": "amorphous ZrO₂", "defect": "Ba in place of Zr", "method": "These results are calculated by density functional theory, in the hybrid HSE06 unless a key names another functional. The film is modelled by 6 periodic cells, with no surface, which were chosen from 12 for a low energy and a wide gap. First the learned potential PET-MAD-S 1.6 quenched them from the melt at about 70 K/ps, with springs to keep hot anions from pairing. r²SCAN then aged each by keeping whichever of over 100 local disturbances lowered it, and r²SCAN+rVV10 relaxed it to zero stress. Plain r²SCAN then relaxed its atoms once more. Each site is a random Zr atom of a cell. The film only relaxes about the defect, and isn't melted or annealed with it, so an impurity that was there during growth may be bonded otherwise. Our plane-wave PAW DFT code relaxed each charge at fixed volume and spin, first in r²SCAN (500 eV) from distorted starts and from the neighbouring charges' structures, and then in HSE06 (450 eV) from the best of those, at Γ. Spin–orbit coupling and zero-point motion are left out. Charged cells have Kumagai and Oba's correction, and vertical levels that of Gake et al., both in our own code, with the film's dielectric constants from perturbation theory in r²SCAN, at Γ in one to three of its cells.", "known_error": "In our tests, mostly on vacancies, H and main-group guests in oxides and nitrides, a site's thermodynamic level in HSE06 moved by 0.05 eV in VASP at the same structures (root mean square), by 0.2 in a cell four times as large, and by 0.2 with 60% more starts, which moved a mean of six sites by 0.1. Most hardly moved, and a few by 1 eV or more. Those starts moved HSE06's vertical levels by 0.4 eV, and formation energies in both HSE06 and r²SCAN by 0.2, apart from two sites in Si₃N₄. Where we compared them, HSE06's gaps of such cells lay from about 1.5 eV under measured ones (SiO₂ and AlN) to about 1 over (Nb₂O₅), so whether a level near an edge is in a real film's gap isn't settled.", "check_against_measurements": "In HSE06, eleven vertical levels in amorphous oxides were 0.9 eV from measured absorption, photoemission and detrapping energies (root mean square), which misses our bar of 0.6, though an absorption also has the attraction that these leave out. The error in a change was 1.2 eV, against 2.1 for predicting none. HSE06's thermodynamic levels in two silicate glasses failed against redox potentials in melts: under 80% of pairs were in order, and changes were worse than predicting none. A melt compensates each charge and these cells don't, and the errors follow the defect's charge, by about 1 eV for each unit.", "definitions": "A level is the Fermi level at which two relaxed charges are equal in energy, whatever barrier lies between them. A vertical level keeps the atoms of its first charge, and has no attraction between electron and hole. Each method's edges are its own highest filled and lowest empty levels of the same cell with nothing added. They can be tail states, and they and the film's own traps can lie on the miscoordinated atoms that a fast quench leaves. U is the level at which a charge gains an electron less that at which it loses one. It is given only at sites where every carrier is on or beside the defect, and the spin on the Ba changes in both steps with no bond between anions made or broken, so its mean needn't be the difference of the mean levels. A carrier counts as spread if under about half of it lies in a sphere of 15 atoms' volume. So small a cell can't hold a shallow, hydrogen-like state. A state with no unpaired electron is spin-restricted. Each method has its own state of each charge, which is the lowest that it found, except that one with a spread carrier has to be 0.7 eV lower to count, and one with a carrier trapped elsewhere 0.5 eV. Charges that weren't tried can be lower, as the film itself can trap further carriers. A bond is any contact within 0.45 Å of the covalent radii's sum that no third atom bridges at over 80°. Formation energies have the Fermi level at the method's own valence edge, and exchange atoms with bcc Ba and ω-Zr. They leave out what the glass itself gained, where undoing the defect shows a gain. If the Ba held all the change, its formal valence would be the charge plus 4. An atom's spin or share is that in its Voronoi cell.", "charges_tried": ["0", "−1", "−2"], "site": "2 of 6", "place_angstrom": [10.6, 0.93, 4.9], "bonds_of_the_Zr_that_was_there_in_r2scan": "O at 2.05, O at 2.10, O at 2.13, O at 2.14, O at 2.19, O at 2.24, O at 2.60 Å", "the_host_cells_atoms_by_number_of_bonds_in_r2scan": {"O": {"2": 3, "3": 43, "4": 26}, "Zr": {"5": 1, "6": 15, "7": 16, "8": 4}}, "structure_before_relaxing_made_from_the_r2scan_host": {"lattice_angstrom": [[10.861, 0.151, -0.11], [0.15, 10.76, 0.045], [-0.113, 0.045, 11.464]], "positions_angstrom": {"O1": [0.73, 4.31, 7.29], "O2": [6.19, 6.11, 2.67], "O3": [8.78, 1.59, 7.95], "O4": [4.35, 8.71, 2.46], "O5": [4.2, 3.57, 3.59], "O6": [9.13, 3.8, 9.23], "O7": [7.6, 9.47, 9.8], "O8": [1.07, 7.69, 3.89], "O9": [5.86, 8.81, 6.15], "O10": [7.68, 1.45, 10.52], "O11": [7.83, 4.8, 4.19], "O12": [6.76, 4.52, 10.33], "O13": [4.13, 9.44, 11.27], "O14": [4.54, 1.29, 11.32], "O15": [1.92, 7.58, 10.97], "O16": [0.41, 2.26, 9.18], "O17": [2.06, 2.89, 0.31], "O18": [6.11, 3.83, 1.19], "O19": [1.89, 5.22, 5.14], "O20": [6.24, 3.5, 5.52], "O21": [0.19, 0.56, 0.43], "O22": [4.6, 7.07, 7.99], "O23": [7.41, 7.14, 4.8], "O24": [0.77, 10.2, 3.79], "O25": [3.66, 10.44, 4.67], "O26": [0.07, 10.2, 6.84], "O27": [3.08, 10.4, 7.68], "O28": [3.69, 4.33, 6.91], "O29": [3.76, 1.9, 5.94], "O30": [10.2, -0.07, 9.42], "O31": [2.92, 2.02, 8.66], "O32": [1.68, 2.32, 4.25], "O33": [6.6, 6.89, 9.81], "O34": [0.8, 1.76, 6.66], "O35": [5.22, 6.02, 5.3], "O36": [10.17, 5.62, 4.28], "O37": [10.24, 1.79, 2.98], "O38": [8.07, 9.63, 7.39], "O39": [2.84, 6.3, 2.16], "O40": [9.06, 10.29, 1.9], "O41": [8.75, 6.04, 10.92], "O42": [6.71, 9.46, 3.83], "O43": [2.85, 5.44, 9.22], "O44": [2.15, 10.86, 10.16], "O45": [7.63, 2.49, 3.04], "O46": [9.8, 7.99, 6.16], "O47": [0.65, 5.04, 10.47], "O48": [8.58, 4.92, 1.79], "O49": [0.96, 8.74, 9.03], "O50": [7.55, 6.92, 7.42], "O51": [1.6, 6.89, 7.17], "O52": [6.26, 4.65, 7.89], "O53": [5.37, 1.07, 2.92], "O54": [9.03, 4.99, 6.86], "O55": [10.57, 6.73, 1.85], "O56": [10.1, 6.87, 8.51], "O57": [10.09, 3.06, 0.39], "O58": [6.09, 0.96, 6.67], "O59": [9.24, 8.35, 3.64], "O60": [0.41, 4.04, 2.4], "O61": [6.71, 10.44, 1.16], "O62": [7.72, 7.58, 1.28], "O63": [10.16, 8.82, 0.2], "O64": [8.83, 10.87, 4.72], "O65": [4.8, 6.33, 11.43], "O66": [9.67, 2.81, 5.3], "O67": [4.3, 3.73, 10.22], "O68": [3.55, 7.81, 4.91], "O69": [1.77, 8.99, 1.58], "O70": [2.76, 0.76, 2.15], "O71": [5.67, 1.89, 8.96], "O72": [5.43, 10.08, 8.53], "Zr73": [6.92, 5.76, 0.53], "Zr74": [5.48, 7.71, 4.08], "Zr75": [2.1, 3.29, 6.04], "Zr76": [3.45, 6.35, 6.39], "Zr77": [9.7, 1.86, 10.3], "Zr78": [2.2, 3.52, 9.95], "Zr79": [5.98, 2.73, 10.94], "Zr80": [10.01, 8.99, 7.95], "Zr81": [4.66, 10.47, 6.44], "Zr82": [8.51, 6.56, 3.11], "Zr83": [-0.11, 6.03, 6.3], "Zr84": [7.44, 0.43, 2.96], "Zr85": [0.94, 1.93, 1.68], "Zr86": [8.24, 5.58, 8.99], "Zr87": [4.92, 5.52, 9.45], "Zr88": [8.14, 9.26, 0.3], "Zr89": [8.09, 9.03, 5.37], "Zr90": [9.41, 3.56, 3.41], "Zr91": [4.7, 10.61, 1.38], "Zr92": [6.38, 8.25, 8.31], "Zr93": [7.22, 0.53, 8.55], "Zr94": [1.25, 6.65, 9.27], "Zr95": [5.25, 2.88, 7.09], "Zr96": [7.05, 5.39, 6.02], "Zr97": [2.51, 9.1, 3.61], "Zr98": [10.63, 8.91, 2.32], "Zr99": [10.33, 5.08, 0.46], "Zr100": [3.9, 0.38, 9.58], "Zr101": [9.94, 3.18, 7.4], "Zr102": [0.9, 9.53, 11.03], "Zr103": [3.56, 7.54, 0.77], "Zr104": [1.12, 0.43, 8.23], "Zr105": [6.09, 3.96, 3.24], "Zr106": [1.28, 5.77, 3.23], "Zr107": [3.61, 1.68, 3.81], "Ba108": [10.6, 0.93, 4.9]}}, "gap_in_hse06_ev": 5.35, "gap_in_r2scan_ev": 4.2, "levels": [{"charges": "0/−1", "above_valence_edge_in_hse06_ev": 2.11, "below_conduction_edge_in_hse06_ev": 3.24, "above_valence_edge_in_r2scan_ev": 1.07, "notes_on_hse06": ["Here the spin changes on the atoms beside the Ba, and hardly on the Ba itself."]}, {"charges": "−1/−2", "above_valence_edge_in_hse06_ev": 1.34, "below_conduction_edge_in_hse06_ev": 4.01, "above_valence_edge_in_r2scan_ev": 0.64, "notes_on_hse06": ["Here the spin changes on the atoms beside the Ba, and hardly on the Ba itself."]}, {"charges": "0/−2", "above_valence_edge_in_hse06_ev": 1.72, "below_conduction_edge_in_hse06_ev": 3.63, "above_valence_edge_in_r2scan_ev": 0.86}], "vertical_levels": [{"from_charge": "−1", "to_charge": "−2", "above_valence_edge_in_hse06_ev": 3.2, "below_conduction_edge_in_hse06_ev": 2.15}, {"from_charge": "−2", "to_charge": "−1", "above_valence_edge_in_hse06_ev": 0.19, "below_conduction_edge_in_hse06_ev": 5.16}], "states_in_hse06": [{"charge": "0", "unpaired_electrons": 0, "carriers": "on or beside the defect", "lowest_of_the_charges_tried_at_fermi_levels": "below 1.72 eV", "formation_energy_in_r2scan_ev": 7.04, "bonds_of_the_added_Ba": "O at 2.47, O at 2.48, O at 2.52, O at 2.62, O at 2.65, O at 2.86, O at 3.05 Å", "new_bonds_between_anions": ["O26–O30 at 1.46 Å"], "other_minima": [{"uncorrected_energy_over_this_in_hse06_ev": 0.14, "unpaired_electrons": 0}, {"uncorrected_energy_over_this_in_hse06_ev": 1.17, "unpaired_electrons": 2, "carriers": "some trapped elsewhere in the film"}], "unpaired_electrons_tried_in_either_method": [0, 2], "starts": {"HSE06": 3, "r²SCAN": 25}, "largest_force_ev_per_angstrom": 0.029, "relaxed_positions_of_atoms_that_moved_over_0.15_angstrom": {"O7": [8.03, 9.3, 9.68], "O8": [1.08, 7.85, 3.83], "O13": [4.36, 9.39, 11.27], "O15": [2.24, 7.58, 10.67], "O16": [0.5, 2.44, 9.35], "O17": [2.0, 2.75, 0.59], "O21": [0.14, 0.48, 0.22], "O24": [0.87, 10.32, 3.11], "O25": [3.49, 10.47, 4.72], "O26": [-0.19, 10.26, 7.99], "O30": [10.46, 0.06, 9.23], "O31": [2.99, 1.94, 9.07], "O32": [1.78, 2.44, 4.14], "O34": [0.97, 1.9, 6.86], "O36": [10.15, 5.79, 4.35], "O38": [7.93, 9.7, 7.3], "O42": [6.61, 9.32, 3.76], "O43": [2.85, 5.28, 9.26], "O44": [2.28, 10.54, 10.18], "O46": [9.86, 8.2, 6.28], "O47": [0.72, 5.03, 10.67], "O49": [0.35, 8.32, 9.4], "O50": [7.69, 7.07, 7.5], "O56": [10.06, 6.54, 8.41], "O60": [0.31, 4.14, 2.47], "O64": [8.43, 10.86, 4.76], "O66": [9.83, 2.99, 5.35], "O67": [4.32, 3.72, 10.42], "O69": [1.86, 8.79, 1.38], "O70": [2.88, 0.58, 2.16], "O72": [5.59, 10.06, 8.66], "Zr78": [2.26, 3.47, 10.3], "Zr80": [9.5, 8.57, 8.24], "Zr85": [0.84, 1.55, 1.77], "Zr92": [6.22, 8.18, 8.24], "Zr94": [1.22, 6.47, 9.27], "Zr97": [2.56, 9.15, 3.42], "Zr100": [4.03, 0.19, 9.75], "Zr102": [0.93, 9.33, 11.02], "Zr104": [1.38, 0.78, 8.48], "Ba108": [10.68, 0.52, 5.11]}}, {"charge": "−1", "unpaired_electrons": 1, "carriers": "on or beside the defect", "formation_energy_in_r2scan_ev": 8.11, "correction_included_in_hse06_ev": 0.02, "bonds_of_the_added_Ba": "O at 2.46, O at 2.46, O at 2.52, O at 2.52, O at 2.53, O at 2.60, O at 2.89 Å", "atoms_with_most_spin": [{"atom": "O24", "spin": 0.53, "from_the_added_atom_angstrom": 2.5, "bonds": "Zr at 2.10, Zr at 2.14, Ba at 2.46, Zr at 2.79 Å"}, {"atom": "O69", "spin": 0.43, "from_the_added_atom_angstrom": 4.5, "bonds": "Zr at 2.17, Zr at 2.19, Zr at 2.26, Zr at 2.53 Å"}], "other_minima": [{"uncorrected_energy_over_this_in_hse06_ev": 0.14, "unpaired_electrons": 1}, {"uncorrected_energy_over_this_in_hse06_ev": 0.24, "unpaired_electrons": 1}, {"uncorrected_energy_over_this_in_hse06_ev": 0.91, "unpaired_electrons": 1}], "unpaired_electrons_tried_in_either_method": [1], "starts": {"HSE06": 5, "r²SCAN": 11}, "largest_force_ev_per_angstrom": 0.009, "relaxed_positions_of_atoms_that_moved_over_0.15_angstrom": {"O5": [4.31, 3.51, 3.51], "O8": [0.97, 7.8, 3.94], "O24": [0.98, 10.23, 3.0], "O25": [3.42, 10.43, 4.67], "O26": [0.32, 10.02, 7.14], "O32": [1.77, 2.51, 4.17], "O34": [0.9, 1.87, 6.81], "O37": [10.22, 1.91, 2.75], "O39": [2.82, 6.59, 2.35], "O42": [6.62, 9.26, 3.77], "O49": [0.85, 8.59, 9.22], "O53": [5.34, 0.91, 3.01], "O64": [8.43, 10.79, 4.78], "O66": [9.77, 3.0, 5.31], "O70": [2.85, 0.91, 2.04], "Zr97": [2.58, 8.92, 3.54], "Ba108": [10.73, 0.63, 4.87]}}, {"charge": "−2", "unpaired_electrons": 0, "lowest_of_the_charges_tried_at_fermi_levels": "above 1.72 eV", "formation_energy_in_r2scan_ev": 8.75, "correction_included_in_hse06_ev": 0.17, "bonds_of_the_added_Ba": "O at 2.41, O at 2.46, O at 2.49, O at 2.54, O at 2.56, O at 2.57, O at 3.01 Å", "unpaired_electrons_tried_in_either_method": [0], "starts": {"HSE06": 2, "r²SCAN": 9}, "largest_force_ev_per_angstrom": 0.02, "relaxed_positions_of_atoms_that_moved_over_0.15_angstrom": {"O5": [4.33, 3.5, 3.53], "O15": [2.05, 7.44, 10.9], "O24": [0.87, 10.26, 3.22], "O26": [0.37, 9.99, 7.2], "O31": [2.96, 1.96, 8.89], "O32": [1.79, 2.47, 4.14], "O34": [0.93, 1.9, 6.87], "O37": [10.16, 1.91, 2.81], "O42": [6.6, 9.26, 3.74], "O44": [2.21, 10.7, 10.19], "O49": [0.77, 8.5, 9.26], "O64": [8.33, 10.82, 4.79], "O66": [9.86, 3.12, 5.33], "O69": [1.87, 8.85, 1.44], "Zr78": [2.24, 3.47, 10.1], "Zr104": [1.18, 0.53, 8.37], "Ba108": [10.58, 0.67, 5.01]}}]}